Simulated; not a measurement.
{"formula": "HgIn4As4Se", "space_group": "R3m", "property": "point defect", "of": {"defect": "Se on As's site", "site": ["As", "3a", 0, 0, 0.0483]}, "method": {"name": "HSE06 supercell at one k-point, with the atoms held where r²SCAN+rVV10 left them after a search in PBEsol, and corrected for its size", "program": "VASP 6.6.1, with our DFT code for the band gap and the permittivities, and pydefect 0.10.1 for the correction", "known_error": "This sort of defect wasn't checked systematically, but donors' levels deeper than 0.1 eV were 0.3 eV from measured ones on average, and anion vacancies' 0.5 eV; those tests had no host whose gap r²SCAN closes."}, "notes": ["A shallow level's depth isn't the hybrid's own, since the model takes its mass and permittivity from the study in r²SCAN."], "caution": "Some of these results are doubtful; see the notes after them.", "structure": {"cell": {"a": 4.304, "c": 52.931}, "sites": [["Hg", "3a", 0, 0, 0], ["In", "3a", 0, 0, 0.1972], ["In", "3a", 0, 0, 0.3978], ["In", "3a", 0, 0, 0.5965], ["In", "3a", 0, 0, 0.7975], ["As", "3a", 0, 0, 0.0483], ["As", "3a", 0, 0, 0.2471], ["As", "3a", 0, 0, 0.4477], ["As", "3a", 0, 0, 0.8474], ["Se", "3a", 0, 0, 0.6458]], "relaxed_in": "r²SCAN+rVV10", "starting_structure": "a calculated one, made by putting other elements into a structure from the Materials Project or the Crystallography Open Database and relaxing it with the learned potential PET-OMat"}, "values": {"host_band_gap_eV": 0.3, "stable_charges": [1, 0], "transition_levels": [{"charges": "+1/0", "above_valence_band_eV": 0.3, "below_conduction_band_eV": 0.0, "kind": "shallow donor"}]}, "ground_state": {"method": "r²SCAN+rVV10", "program": "our DFT code", "energy_above_hull_meV_per_atom": 10, "magnetic_order": "none"}, "notes_on_the_results": {"notes": ["Charges from +1 to −1 were calculated, in a supercell of 70 atoms whose images lie 11.4 Å apart. There, at one mean-value k-point, away from Γ, VASP relaxed twelve defect structures with PBEsol, and then, with r²SCAN+rVV10, the best at each charge that the defect held. A relaxation stops, often at its first step in the second functional, once it is predicted to gain under 4 meV more in the first or 8 meV in the second, and that gain is counted. One that runs out of steps may have up to 50 meV left. The size correction (after Kumagai and Oba) uses a static permittivity of 14.5 to 15.3 by axis, from our DFT code's perturbation theory with r²SCAN. That functional gives this crystal next to no gap, so the permittivity is a rough one, from a coarse k-mesh that avoids the points of high symmetry. Of three sites it is on the one that is lowest at a charge of +1, by 0.05 and 0.21 eV in PBEsol. Its other charges were started only there, and on another site its levels may differ. Of the four sites that As has, only three were calculated.", "VASP then ran HSE06 on two of the defect's structures and on the perfect cell, with the atoms held. Those are the states that were stable in r²SCAN or might become so, and the hybrid hasn't tested any other charge. The valence-band top is the perfect cell's highest level, moved by r²SCAN's step from its k-point to the true top, and the gap of 0.3 eV is HSE06's by our DFT code. Spin–orbit coupling is left out, and may narrow that gap by up to a few tenths of an eV.", "As the Fermi level rises through the gap, the defect's charge goes from +1 to 0. (+1/0) is shallow: no deeper state of its electron was found, and a hydrogen-like model with a calculated band mass of 0.049 free-electron masses binds it by under 0.01 eV. No negative state was found to be stable in the gap.", "Counting from the valence-band top, the study from r²SCAN+rVV10's energies, in the same gap, has (+1/0) shallow, under 0.01 eV from the conduction-band bottom by a hydrogen-like model.", "At a charge of +1, it has 3 In at 2.71 Å and 1 Hg at 2.80 Å, where As had 1 Hg at 2.56 Å and 3 In at 2.63 Å.", "In HSE06 some of the charge is in a band at a charge of 0, so that state is left out.", "At a charge of −1 the extra electrons spread widely from each of the search's usual starting structures that settled in PBEsol, whose conduction band lies too low. So four distorted starting structures were relaxed again at a k-point where that band lies 0.34 eV higher. None gave a settled structure with those electrons localised in the gap. A DX centre isn't ruled out.", "These further numbers aren't settled. A state at a charge of 0 isn't counted, since some of the charge is in a band. If it is counted, then by HSE06's own states, at +1 and 0, (+1/0) lies 1.29 eV inside the conduction band. The energy of so spread an electron depends on the cell. At its one k-point, the perfect crystal's lowest empty level lies 1.52 eV above the conduction-band bottom, and the electron gains up to 0.07 eV by exchange with itself.", "With so narrow a gap in r²SCAN the bands are far from parabolic, so the band mass is rough, and so is a shallow level's depth. Only the nearest neighbours are listed, so longer bonds may be left out.", "In r²SCAN+rVV10 the crystal's bands meet or nearly do, so its step to the valence-band top is rough.", "The remaining notes are on the crystal's structure and ground state.", "The ground state's bands, in r²SCAN+rVV10, touch or overlap only slightly, and that functional can close a real gap."]}, "run_times": {"this_property": ["Our DFT code, r²SCAN single point, 2 runs (10 atoms): 14 s (49 k-points) and 35 s (361 k-points) on 4 vCPUs (AMD EPYC).", "Our DFT code, r²SCAN single point with band energies, 2 runs (10 atoms, 196 k-points): 16 s (bands at 88 k-points) and 42 s (bands at 280 k-points) on 16 vCPUs (AMD EPYC).", "Our DFT code, r²SCAN single point with band energies (10 atoms, 196 k-points, bands at 3 k-points): 23 s on 4 vCPUs (AMD EPYC).", "Our DFT code, HSE06 single point (10 atoms, 64 k-points): 71 s on 16 vCPUs (AMD EPYC).", "Our DFT code, HSE06 single point with band energies, 2 runs (10 atoms, 64 k-points, bands at 3 k-points): 86 s to 1.9 min each on 16 vCPUs (AMD EPYC).", "Our DFT code, r²SCAN single point with band energies (10 atoms, 100 k-points, bands at 4 k-points): 10 s on 4 vCPUs (AMD EPYC).", "Our DFT code, r²SCAN DFPT permittivity and Born charges with their ground state (10 atoms, 25 k-points): 10 min on 4 vCPUs (Intel Xeon Platinum 8488C).", "Our DFT code, r²SCAN DFPT Γ-point phonons with their ground state (10 atoms, 25 k-points): 34 min on 4 vCPUs (AMD EPYC).", "pydefect, finite-size charge corrections, 12 runs: 2 to 4 s each on 4 vCPUs, summing to 35 s.", "Its runs, timed or not, include those on the perfect crystal, and the semilocal search for the defect's structures."]}}